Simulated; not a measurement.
{"formula": "SrTi4(PO4)6", "space_group": "R-3", "property": "orbital make-up of the electronic states", "method": {"name": "r²SCAN, with Löwdin's projections of the states", "program": "our DFT code", "known_error": "In our tests on 61 crystals, our DFT code and VASP agreed within 0.05 eV on a centre and 1 point on a share nine times in ten, but another choice of orbitals often changes a share by 10 to 60% of itself, and typically moves a centre by 0.1 eV, or by 0.3 for an early metal's d and 0.7 for a metal's p."}, "notes": ["Our DFT code projects the states on free atoms' orbitals, made orthogonal by Löwdin's method, and our own script averages over energy, so counts and shares are approximate.", "A shell's centre is the mean energy of the middle 80% of its filled states, over all its element's atoms, and its marks are the means around their 10% and 90% points. Its count includes its share of the bonds, so a formally empty shell has one too.", "What a shell has below the lowest energy that is counted, as in the 2s bands of N, O and F, is left out, so its count can be short.", "Energies are from the valence-band top, and states are counted down to −12 eV. A shell may have gaps between its marks, so its centre is a mean and needn't be a level. Weight in a distant band can pull a mark far out, and the centre too.", "The shares of the highest filled and the lowest empty state are means over any states that are degenerate with them. Those within 0.3 eV can differ, since a flatter band nearby can outweigh that state.", "The rest of the states lies in shells that aren't named, such as most elements' outer s, or in no orbital, as between the atoms. Most metals' empty p shells aren't projected on, so their neighbours' counts and shares take in part of that weight.", "The empty d shell of Sr is projected on for the shares, and not for the counts.", "The d shell of Sr is wide enough to take in part of the neighbours' states, so its weight in the filled states can be too high.", "The remaining notes are on the crystal's structure and ground state.", "In a wide-gap oxide of Ti, V, Nb, Ta, Mo or W, the gap in r²SCAN is typically 0 to 15% below the measured edge of absorption, by our tests."], "values": {"filled_shells": {"Ti 3d": {"electrons_per_atom": 1.9, "centre_eV": -3.76, "lower_mark_eV": -6.9, "upper_mark_eV": -1.1}, "P 3p": {"electrons_per_atom": 1.0, "centre_eV": -5.04, "lower_mark_eV": -6.1, "upper_mark_eV": -2.3}, "O 2p": {"electrons_per_atom": 5.0, "centre_eV": -2.74, "lower_mark_eV": -6.2, "upper_mark_eV": -0.4}}, "shares_within_0.3_eV_of_the_valence_band_top_percent": {"O 2p": 97, "Ti 3d": 1, "the rest": 1}, "shares_within_0.3_eV_of_the_conduction_band_bottom_percent": {"Ti 3d": 82, "O 2p": 12, "P 3p": 2, "the rest": 4}, "shares_of_the_highest_filled_state_percent": {"O 2p": 98, "Ti 3d": 1, "the rest": 1}, "shares_of_the_lowest_empty_state_percent": {"Ti 3d": 82, "O 2p": 10, "P 3p": 3, "the rest": 4}}, "structure": {"cell": {"a": 8.323, "c": 22.684}, "sites": [["Sr", "3a", 0, 0, 0], ["Ti", "6c", 0, 0, 0.1492], ["Ti", "6c", 0, 0, 0.3548], ["P", "18f", 0.003, 0.2856, 0.7482], ["O", "18f", 0.0142, 0.1889, 0.0908], ["O", "18f", 0.0142, 0.8187, 0.1942], ["O", "18f", 0.0716, 0.2179, 0.4002], ["O", "18f", 0.0767, 0.2187, 0.6976]], "relaxed_in": "r²SCAN", "starting_structure": "a calculated one from the Materials Project"}, "ground_state": {"method": "r²SCAN", "program": "our DFT code", "energy_above_hull_meV_per_atom": 0, "magnetic_order": "none"}, "run_times": {"this_property": ["Our DFT code, r²SCAN single point with density of states, 2 runs (35 atoms, 4×4×4 k-mesh, 8×8×8 k-mesh for the density of states): 45 s each on 16 vCPUs (AMD EPYC).", "Of these, the runs added for the analysis of the shells (methods run: r²SCAN) used 12 vCPU-minutes.", "Of these, the runs added for the analysis of the band edges (methods run: r²SCAN) used 12 vCPU-minutes.", "A calculation may also rest on runs that weren't added for it."]}}